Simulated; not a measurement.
{"formula": "Mg14HfZr", "space_group": "Pm", "property": "plasma frequency and Fermi velocity", "method": {"name": "r²SCAN", "program": "The DFT code and BoltzTraP2 26.3.1", "known_error": "In our tests on 28 metals, its plasma frequencies missed the measured ones by 13% in the median and were mostly too high, most of all in the magnets Fe and FeSn, at 1.7 and 2.6 times the measured."}, "notes": ["The sums over the Fermi surface are at 300 K, without spin–orbit coupling. The plasma frequency is Drude's, unscreened. All electrons are taken to have one mean free path λ, which isn't calculated. Correlations that make electrons heavier are left out."], "caution": "Some of these results are doubtful; see the notes after them.", "structure": {"cell": {"a": 6.13, "b": 9.755, "c": 6.181, "beta": 104.84}, "sites": [["Mg", "1a", 0, 0, 0], ["Mg", "1a", 0.1318, 0, 0.5291], ["Mg", "1a", 0.5, 0, 0.0004], ["Mg", "1a", 0.6319, 0, 0.5292], ["Mg", "1b", 0.245, 0.5, 0.9882], ["Mg", "1b", 0.7445, 0.5, 0.9858], ["Mg", "2c", 0.3118, 0.239, 0.2394], ["Mg", "2c", 0.4368, 0.268, 0.7455], ["Mg", "2c", 0.811, 0.2393, 0.2389], ["Mg", "2c", 0.9363, 0.2681, 0.7455], ["Hf", "1b", 0.617, 0.5, 0.4613], ["Zr", "1b", 0.1174, 0.5, 0.4622]], "relaxed_in": "r²SCAN", "starting_structure": "a calculated one from the Alexandria database"}, "values": {"plasma_frequency_eV": 4.33, "rms_fermi_velocity_1e5_m_per_s": 5.91, "resistivity_times_mean_free_path_1e-16_ohm_m2": 17.1, "lowest_plasma_frequency_eV": 3.68, "highest_plasma_frequency_eV": 4.86, "resistivity_times_mean_free_path_along_best_axis_1e-16_ohm_m2": 12.7, "resistivity_times_mean_free_path_along_worst_axis_1e-16_ohm_m2": 22.8}, "ground_state": {"method": "r²SCAN", "program": "dft", "energy_above_hull_meV_per_atom": 40, "magnetic_order": "none"}, "notes_on_the_results": {"notes": ["The plasma frequency is 4.86 eV at 6° from a, 4.36 at 6° from the normal to the ab plane and 3.68 along b, with a root mean square of 4.33. On their own k-mesh, these sums have 0.46 states per eV and atom at the Fermi level.", "The resistivity times λ is 12.7 × 10⁻¹⁶ Ω m² at 2° from a, 18.9 at 2° from the normal to the ab plane and 22.8 along b, with a harmonic mean of 17.1.", "A check of the slopes at some points suggests that the interpolation makes the plasma frequency about 5% too low.", "The remaining notes are on the crystal's structure and ground state.", "The crystal's relaxation began in space group Amm2 with 16 atoms in the primitive cell, and didn't keep that symmetry."]}, "run_times": {"this_property": ["r²SCAN single point with band energies, 17 runs (16 atoms, 144 k-points): from 21 s (bands at 192 k-points) to 4.4 min (bands at 1,664 k-points) on 16 vCPUs, summing to 28 min.", "BoltzTraP2, band interpolation and Boltzmann transport, 4 runs (16 atoms): from 4 s (9 bands, 70 irreducible k-points) to 11 s (10 bands, 1,304 irreducible k-points) on 4 vCPUs (AMD EPYC), summing to 26 s.", "BoltzTraP2, band interpolation and Boltzmann transport, 2 runs (16 atoms, 10 bands): 29 s (3,586 irreducible k-points) and 5.4 min (9,984 irreducible k-points) on 32 vCPUs (AMD EPYC).", "Together these used 11 vCPU-hours."]}}